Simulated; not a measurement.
{"material": "ZrO2 with Y on 6.25% of the cation sites and compensating vacancies on 1.56% of the O sites, as a (001) film at 0% biaxial strain", "series": ["Fluorite oxides with 2 Y on cation sites and 1 anion vacancy, in a cell of 32 formula units, as a (001) film at 0% strain: the host changes", "ZrO2 with 2 X on cation sites and 1 anion vacancy, in a cell of 32 formula units, as a (001) film at 0% strain: the element X changes", "ZrO2 with 2n Y on cation sites and n anion vacancies, in a cell of 32 formula units, as a (001) film at 0% strain: the number n changes", "ZrO2 with 2 Y on cation sites and 1 anion vacancy, in a cell of 32 formula units, as a (001) film: the strain changes"], "method": "Plane-wave PAW DFT in our DFT code, with static nuclei, in a neutral periodic cell of 32 formula units, Zr30Y2O63. Structures were searched with the learned potential PET-MAD, which also proposed the steps, and relaxed on r²SCAN+rVV10's forces at the k-point (¼, ¼, ¼). Values in r²SCAN, PBEsol and LDA are each relaxed again in that functional, on its own lattice, and HSE06's are single points on the r²SCAN+rVV10 structures. Energies, gaps and charges are taken on four k-points that include Γ, after a search for lower electronic states, which also tries spin in the main method, and in the others if the gap is narrow. A gap is between the last filled and the first empty level there, a defect's included. The smooth cutoff is centred at 570 eV, or 510 eV in HSE06. The film is a bulk cell with no surfaces, whose plane is held at this strain from the same composition's stress-free polar phase (positive is tensile). It can stretch and shear out of that plane. The polar phase's long axis is a, its polar and spacer layers alternate along b, and its polar axis is c. Space groups are those of the pure oxides. Each phase was tested for a plateau by relaxing its atoms further, towards 0.001 eV/Å, and then its cell if they moved, and any fall of over 0.5 meV per formula unit was kept. The cations are in one fixed quasi-random arrangement. Coordinations are Hoppe's effective ones, with their weighted bond lengths. PET-MAD tried each compensating vacancy or guest anion on each site in turn, separately in each stress-free phase. The search for the tetragonal phase leans against forms in which Hf and Zr lose their eighth bond, and of two searches for a sevenfold phase, one that keeps it whole is preferred to one that half collapses. Each rival phase is clamped to the same plane, in the lowest of the orientations that fit it best. The polar phase has the film's named orientation, and is listed again in its own lowest one, which is the fair match for its rivals. Lattices are in the first one's axes. The orientations that are tried follow the pure phase's shape and symmetry, so with dopants or vacancies an untried one can lie lower. The other methods keep the main one's orientations, which needn't be their lowest, as the functionals differ in how far they favour a denser one. A phase that wasn't found may last in an orientation that fits less well. Two cells' levels are lined up by the mean electrostatic potential at their O atoms. There is no vibrational, surface or interface energy.", "known_errors": ["The checks against measurements give mean differences, for r²SCAN+rVV10 unless another method is named. Our marks were set beforehand. A value's is in brackets, and changes between compositions or stresses have to be within 50% of their size, with 80% going the right way.", "The polar phase's lattice constants, against measured ones of HfO2 with Ce, Y or Zr and of ZrO2: 0.6% off on 16 values (mark 1%). This met our marks.", "The HSE06 gap, against a film of Hf0.5Zr0.5O2: 6% too high on 1 value (mark 10%). This met our marks.", "The tetragonal phase's energy over the monoclinic's at 0 K, against the heats of that change in hot HfO2 and ZrO2: 28% too high on 2 values (mark 30%); the change is 98% off. This missed our marks.", "Whether the dopants with which one lab found a high remanent polarisation (Y, La, Sr, Ba, Nd, Sm and Er) favour polar over monoclinic HfO2, at 6.25%, more than those with a low one (Al, Ga, In, Mg, Co and Ni): 42 of 42 pairs go the right way. This met our marks. The order within either group wasn't tested.", "Which way HfO2's phases move with more Y, Sr, Ba, Mg or Ce, against experiment: 5 of 6 go the right way. This met our marks. The wrong one is Mg's.", "Other dopants weren't checked, nor the effects of vacancies or strain.", "VASP's r²SCAN+rVV10 differs by 6% on 23 energies (of 36 meV per formula unit on average).", "In undoped crystals, on 33 energies (of 47 meV per formula unit on average), the differences from the RPA are 6% for r²SCAN+rVV10, 33% for r²SCAN, 13% for PBEsol, 35% for LDA and 50% for HSE06.", "A doped cell's stress-free phases are searched twice, the second time harder. So a lower form may remain.", "Another quasi-random arrangement of the dopants changed 84 energies between phases by 24% on average, and 28 meV per formula unit at most."], "energy_over_the_polar_phase_meV_per_formula_unit": {"monoclinic (P2₁/c)": {"r²SCAN+rVV10": -18.1, "r²SCAN": -32.5, "PBEsol": -35.6, "LDA": -22.4, "HSE06": -43.9, "methods_agree_on_the_sign": "yes"}, "antipolar orthorhombic (Pbca)": {"r²SCAN+rVV10": -7.2, "r²SCAN": -3.2, "PBEsol": -5.1, "LDA": -7.4, "HSE06": -0.9, "methods_agree_on_the_sign": "too close to tell"}, "tetragonal (P4₂/nmc)": {"r²SCAN+rVV10": 8.1, "r²SCAN": 12.5, "PBEsol": 9.6, "LDA": -4.6, "HSE06": 15.0, "methods_agree_on_the_sign": "no"}, "best-oriented polar": {"r²SCAN+rVV10": 0.0, "r²SCAN": 0.0, "PBEsol": 0.0, "LDA": 0.0, "HSE06": 0.0, "methods_agree_on_the_sign": "too close to tell"}}, "lowest_of_these": {"r²SCAN+rVV10": "monoclinic", "r²SCAN": "monoclinic", "PBEsol": "monoclinic", "LDA": "monoclinic", "HSE06": "monoclinic"}, "changes": {"from": "ZrO2 with Y on 6.25% of the cation sites and compensating vacancies on 1.56% of the O sites, stress-free", "the monoclinic (P2₁/c) phase's energy over that of the polar phase in the film's named orientation, in meV per formula unit": {"r²SCAN+rVV10": 7.2, "r²SCAN": 9.8, "PBEsol": 8.2, "LDA": 6.8, "HSE06": 13.0, "methods_agree_on_the_sign": "yes"}, "the antipolar orthorhombic (Pbca) phase's energy over that of the polar phase in the film's named orientation, in meV per formula unit": {"r²SCAN+rVV10": 1.5, "r²SCAN": 2.0, "PBEsol": 1.4, "LDA": 0.9, "HSE06": 1.8, "methods_agree_on_the_sign": "too close to tell"}, "the tetragonal (P4₂/nmc) phase's energy over that of the polar phase in the film's named orientation, in meV per formula unit": {"r²SCAN+rVV10": 10.9, "r²SCAN": 8.6, "PBEsol": 12.0, "LDA": 18.3, "HSE06": 10.6, "methods_agree_on_the_sign": "yes"}, "the polar phase's gap, in eV": {"r²SCAN+rVV10": 0.0, "r²SCAN": -0.01, "PBEsol": 0.0, "LDA": 0.01, "HSE06": 0.01, "methods_agree_on_the_sign": "too close to tell"}, "the polar phase's last filled and first empty levels, in eV": {"HSE06": [0.0, 0.0]}}, "phases": {"polar orthorhombic (Pca2₁)": {"search": "PET-MAD relaxed 17 starts, of which 17 kept this phase, and r²SCAN+rVV10 refined 1.", "r²SCAN+rVV10": {"a_b_c_A": [5.281, 5.076, 5.112], "angles_deg": [89.7, 90.0, 90.0], "volume_per_cation_site_A3": 34.26, "by_element": {"Y": {"coordination": 6.4, "bond_A": 2.261, "bader_charge_e": 2.24}, "Zr": {"coordination": 6.6, "bond_A": 2.144, "bader_charge_e": 2.69}, "O": {"coordination": 3.4, "bond_A": 2.148, "bader_charge_e": -1.35}}, "mean_anion_shifts_from_fluorite_A": {"tetragonal_along_a": 0.345, "polar_along_c": 0.269, "antipolar_along_c": 0.263}, "mean_stress_in_the_plane_GPa": 0.0, "rms_shift_from_the_pure_phase_A": 0.1}, "r²SCAN": {"a_b_c_A": [5.296, 5.088, 5.126], "angles_deg": [89.7, 90.0, 90.0]}, "PBEsol": {"a_b_c_A": [5.265, 5.066, 5.099], "angles_deg": [89.7, 89.9, 90.0]}, "LDA": {"a_b_c_A": [5.22, 5.032, 5.06], "angles_deg": [89.7, 90.0, 90.0]}, "gap_eV": {"r²SCAN+rVV10": 3.73, "r²SCAN": 3.8, "PBEsol": 3.34, "LDA": 3.32, "HSE06": 4.84}, "lowest_sites_found": [{"what": "anion vacancy", "bonded_sites": ["Y", "Zr", "Zr"], "nearest_dopant_A": 2.0}]}, "monoclinic (P2₁/c)": {"search": "PET-MAD relaxed 20 starts, of which 20 kept this phase, and r²SCAN+rVV10 refined 3.", "r²SCAN+rVV10": {"a_b_c_A": [5.281, 5.076, 5.31], "angles_deg": [98.5, 90.1, 90.0], "volume_per_cation_site_A3": 35.2, "by_element": {"Y": {"coordination": 6.8, "bond_A": 2.267, "bader_charge_e": 2.24}, "Zr": {"coordination": 6.6, "bond_A": 2.136, "bader_charge_e": 2.68}, "O": {"coordination": 3.4, "bond_A": 2.142, "bader_charge_e": -1.34}}, "mean_stress_in_the_plane_GPa": -1.2}, "r²SCAN": {"a_b_c_A": [5.296, 5.088, 5.341], "angles_deg": [98.6, 90.1, 90.0]}, "PBEsol": {"a_b_c_A": [5.265, 5.066, 5.313], "angles_deg": [98.8, 90.1, 90.0]}, "LDA": {"a_b_c_A": [5.22, 5.032, 5.266], "angles_deg": [98.8, 90.1, 90.0]}, "gap_eV": {"r²SCAN+rVV10": 4.07, "r²SCAN": 4.12, "PBEsol": 3.64, "LDA": 3.6, "HSE06": 5.18}, "last_filled_and_first_empty_levels'_shifts_from_the_polar_phase_eV": {"HSE06": [-0.09, 0.25]}, "lowest_sites_found": [{"what": "anion vacancy", "bonded_sites": ["Zr", "Zr", "Zr"], "nearest_dopant_A": 3.5}]}, "antipolar orthorhombic (Pbca)": {"search": "PET-MAD relaxed 18 starts, of which 18 kept this phase, and r²SCAN+rVV10 refined 2.", "r²SCAN+rVV10": {"a_b_c_A": [5.281, 5.076, 5.057], "angles_deg": [90.0, 90.3, 90.0], "volume_per_cation_site_A3": 33.89, "by_element": {"Y": {"coordination": 6.4, "bond_A": 2.256, "bader_charge_e": 2.23}, "Zr": {"coordination": 6.7, "bond_A": 2.146, "bader_charge_e": 2.69}, "O": {"coordination": 3.4, "bond_A": 2.148, "bader_charge_e": -1.35}}, "mean_stress_in_the_plane_GPa": -1.0}, "r²SCAN": {"a_b_c_A": [5.296, 5.088, 5.07], "angles_deg": [90.0, 90.3, 90.0]}, "PBEsol": {"a_b_c_A": [5.265, 5.066, 5.048], "angles_deg": [90.0, 90.3, 90.0]}, "LDA": {"a_b_c_A": [5.22, 5.032, 5.013], "angles_deg": [90.0, 90.3, 90.0]}, "gap_eV": {"r²SCAN+rVV10": 3.83, "r²SCAN": 3.91, "PBEsol": 3.43, "LDA": 3.4, "HSE06": 4.93}, "last_filled_and_first_empty_levels'_shifts_from_the_polar_phase_eV": {"HSE06": [-0.11, -0.02]}, "lowest_sites_found": [{"what": "anion vacancy", "bonded_sites": ["Y", "Zr", "Zr"], "nearest_dopant_A": 2.0}]}, "tetragonal (P4₂/nmc)": {"search": "PET-MAD relaxed 17 starts, of which 17 kept this phase, and r²SCAN+rVV10 refined 1.", "r²SCAN+rVV10": {"a_b_c_A": [5.281, 5.076, 5.093], "angles_deg": [90.4, 89.9, 90.0], "volume_per_cation_site_A3": 34.13, "by_element": {"Y": {"coordination": 7.5, "bond_A": 2.317, "bader_charge_e": 2.26}, "Zr": {"coordination": 6.4, "bond_A": 2.15, "bader_charge_e": 2.69}, "O": {"coordination": 3.3, "bond_A": 2.158, "bader_charge_e": -1.35}}, "mean_stress_in_the_plane_GPa": 2.1, "rms_shift_from_the_pure_phase_A": 0.12, "share_of_Hf_and_Zr_with_eight_bonds_of_those_that_vacancies_allow": 0.99}, "r²SCAN": {"a_b_c_A": [5.296, 5.088, 5.107], "angles_deg": [90.5, 89.8, 90.0]}, "PBEsol": {"a_b_c_A": [5.265, 5.066, 5.079], "angles_deg": [90.4, 89.9, 90.0]}, "LDA": {"a_b_c_A": [5.22, 5.032, 5.035], "angles_deg": [90.4, 89.9, 90.0]}, "gap_eV": {"r²SCAN+rVV10": 4.5, "r²SCAN": 4.53, "PBEsol": 4.03, "LDA": 4.01, "HSE06": 5.6}, "last_filled_and_first_empty_levels'_shifts_from_the_polar_phase_eV": {"HSE06": [-0.12, 0.64]}, "lowest_sites_found": [{"what": "anion vacancy", "bonded_sites": ["Zr", "Zr", "Zr", "Zr"], "nearest_dopant_A": 4.1}]}, "best-oriented polar": {"search": "PET-MAD relaxed 18 starts, of which 18 kept this phase, and r²SCAN+rVV10 refined 2.", "r²SCAN+rVV10": {"a_b_c_A": [5.281, 5.076, 5.112], "angles_deg": [89.7, 90.0, 90.0], "volume_per_cation_site_A3": 34.26, "by_element": {"Y": {"coordination": 6.4, "bond_A": 2.261, "bader_charge_e": 2.24}, "Zr": {"coordination": 6.6, "bond_A": 2.144, "bader_charge_e": 2.69}, "O": {"coordination": 3.4, "bond_A": 2.148, "bader_charge_e": -1.35}}, "mean_stress_in_the_plane_GPa": 0.0}, "r²SCAN": {"a_b_c_A": [5.296, 5.088, 5.126], "angles_deg": [89.7, 90.0, 90.0]}, "PBEsol": {"a_b_c_A": [5.265, 5.066, 5.099], "angles_deg": [89.7, 89.9, 90.0]}, "LDA": {"a_b_c_A": [5.22, 5.032, 5.06], "angles_deg": [89.7, 90.0, 90.0]}, "gap_eV": {"r²SCAN+rVV10": 3.73, "r²SCAN": 3.8, "PBEsol": 3.34, "LDA": 3.32, "HSE06": 4.84}, "last_filled_and_first_empty_levels'_shifts_from_the_polar_phase_eV": {"HSE06": [0.0, 0.0]}}, "non-polar orthorhombic (Pbcn)": {"not_found": "It wasn't found without stress, so it wasn't tried as a film."}}, "r²SCAN+rVV10_structure_of_the_polar_phase": {"cell_A": [[10.561, 0.0, 0.0], [0.0, 10.153, 0.0], [0.007, 0.052, 10.224]], "fractional_positions": {"Y": "0.0118 0.0046 0.0035; 0.2347 0.5141 0.2590", "Zr": "0.0149 0.0091 0.4982; 0.9831 0.2444 0.2498; 0.9821 0.2418 0.7502; 0.0156 0.5086 0.0005; 0.0141 0.5088 0.5031; 0.9851 0.7418 0.2494; 0.9834 0.7401 0.7499; 0.2356 0.0124 0.2529; 0.2324 0.0053 0.7458; 0.2589 0.2318 0.9821; 0.2638 0.2408 0.5019; 0.2343 0.5084 0.7498; 0.2649 0.7420 0.9984; 0.2650 0.7453 0.5026; 0.5151 0.0076 0.0029; 0.5160 0.0056 0.5034; 0.5022 0.2369 0.2589; 0.4864 0.2416 0.7513; 0.5135 0.5098 0.9961; 0.5122 0.5120 0.4961; 0.4846 0.7443 0.2483; 0.4848 0.7414 0.7499; 0.7405 0.0068 0.2499; 0.7349 0.0078 0.7520; 0.7648 0.2433 0.0001; 0.7669 0.2421 0.5017; 0.7330 0.5115 0.2491; 0.7329 0.5085 0.7475; 0.7668 0.7387 0.9956; 0.7657 0.7428 0.4999", "O": "0.1426 0.1507 0.1269; 0.1161 0.1481 0.3749; 0.1325 0.1433 0.6228; 0.1203 0.1472 0.8674; 0.0712 0.4042 0.1753; 0.1755 0.4071 0.4438; 0.0642 0.4115 0.6864; 0.1868 0.4105 0.9358; 0.1283 0.6542 0.1228; 0.1138 0.6475 0.3796; 0.1352 0.6434 0.6263; 0.1153 0.6396 0.8738; 0.0709 0.9127 0.1982; 0.1876 0.9164 0.4356; 0.0664 0.9076 0.6768; 0.1871 0.9040 0.9203; 0.3856 0.1398 0.1263; 0.3706 0.1107 0.3760; 0.3860 0.1089 0.6252; 0.3666 0.0999 0.8736; 0.4148 0.3565 0.4014; 0.3165 0.3392 0.6796; 0.4272 0.3424 0.9286; 0.3862 0.6095 0.1237; 0.3701 0.6201 0.3808; 0.3836 0.6053 0.6267; 0.3653 0.6078 0.8742; 0.3223 0.8524 0.1717; 0.4331 0.8471 0.4263; 0.3202 0.8413 0.6774; 0.4374 0.8399 0.9293; 0.6389 0.1423 0.1286; 0.6201 0.1408 0.3809; 0.6360 0.1439 0.6291; 0.6117 0.1431 0.8795; 0.5544 0.4077 0.1726; 0.6717 0.4021 0.4209; 0.5649 0.4066 0.6716; 0.6783 0.4071 0.9238; 0.6336 0.6435 0.1245; 0.6152 0.6442 0.3741; 0.6323 0.6426 0.6227; 0.6167 0.6437 0.8728; 0.5676 0.9141 0.1822; 0.6839 0.9082 0.4287; 0.5672 0.9086 0.6795; 0.6818 0.9106 0.9319; 0.8812 0.1149 0.1315; 0.8662 0.1071 0.3784; 0.8848 0.1066 0.6256; 0.8592 0.1126 0.8728; 0.8134 0.3468 0.1780; 0.9279 0.3445 0.4275; 0.8167 0.3432 0.6759; 0.9338 0.3396 0.9310; 0.8826 0.6061 0.1245; 0.8631 0.6066 0.3744; 0.8825 0.6072 0.6251; 0.8640 0.5984 0.8737; 0.8210 0.8441 0.1726; 0.9325 0.8410 0.4300; 0.8150 0.8409 0.6783; 0.9279 0.8295 0.9218"}}, "run_times": ["one phase's search with PET-MAD, and its r²SCAN+rVV10 relaxations in our DFT code, 5 runs (95 atoms): 616 to 1,074 s each on 4 vCPUs (AMD EPYC).", "one phase's search with PET-MAD, and its r²SCAN+rVV10 relaxations in our DFT code, 5 runs (95 atoms): 674 to 1,140 s each on 8 vCPUs (AMD EPYC).", "tighter r²SCAN+rVV10 relaxations of the phases in our DFT code, 6 runs (95 atoms): 39 to 159 s each on 8 vCPUs (AMD EPYC, Intel Xeon).", "one phase's r²SCAN+rVV10 relaxations in our DFT code as a clamped film, with starts and steps from PET-MAD, 5 runs (95 atoms): 186 to 387 s each on 8 vCPUs (AMD EPYC, Intel Xeon).", "r²SCAN+rVV10 single points in our DFT code, with a search for lower electronic states and Bader charges (95 atoms): 1,953 s on 8 vCPUs (Intel Xeon).", "the phases, bands and saddle relaxed again in r²SCAN, in our DFT code, with steps from PET-MAD (95 atoms): 5,223 s on 8 vCPUs (Intel Xeon).", "tighter r²SCAN relaxations of the phases in our DFT code (95 atoms): 219 s on 8 vCPUs (AMD EPYC).", "r²SCAN single points in our DFT code, with a search for lower electronic states (95 atoms): 1,102 s on 8 vCPUs (Intel Xeon).", "the phases, bands and saddle relaxed again in PBEsol, in our DFT code, with steps from PET-MAD (95 atoms): 1,526 s on 8 vCPUs (Intel Xeon).", "tighter PBEsol relaxations of the phases in our DFT code (95 atoms): 369 s on 8 vCPUs (Intel Xeon).", "PBEsol single points in our DFT code, with a search for lower electronic states (95 atoms): 167 s on 8 vCPUs (AMD EPYC).", "the phases, bands and saddle relaxed again in LDA, in our DFT code, with steps from PET-MAD (95 atoms): 792 s on 8 vCPUs (AMD EPYC).", "tighter LDA relaxations of the phases in our DFT code (95 atoms): 104 s on 8 vCPUs (AMD EPYC).", "LDA single points in our DFT code, with a search for lower electronic states (95 atoms): 135 s on 8 vCPUs (AMD EPYC).", "HSE06 single points in our DFT code, with a search for lower electronic states (95 atoms): 2,809 s on 16 vCPUs (Intel Xeon)."]}